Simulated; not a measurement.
{"material": "VPt on GaSb(001)", "family": "metallic compounds on III–V and II–VI semiconductors", "design": {"semiconductor": "GaSb", "face": "(001)", "contact": "VPt"}, "name": "VPt on GaSb(001)", "semiconductor": "GaSb", "semiconductor_face": "(001)", "contact": "VPt", "contact_structure": "relaxed from COD 1538690", "contact_space_group": "P4/mmm", "spin": "none, so any magnetic order is left out", "terminating_element": null, "segregated_element": null, "method": "Periodic cells of alternating semiconductor and contact, each with two interfaces and its own orientation of the contact, which takes the strain. The learned potential PET-MAD chose each cell's endings and arrangement. Our DFT code then relaxed all but the semiconductor's middle in r²SCAN (PAW, 480 eV). A barrier joins r²SCAN's Fermi level to the bulk's HSE06 band edges through the electrostatic potential in that middle, with spin–orbit coupling in the valence edge. It and the interface energy are means of the cell's two interfaces. The interface energy is against the bulk semiconductor and the strained contact, whose strain energy is the learned potential's, at the chemical potentials given, which are in the middle of any range that is left free, and against the pure element for any added atoms. That with no reservoir has each cell at the potentials that favour it least, of those that the two crystals allow. A relaxation has settled once its forces are under 0.12 eV/Å and the next step promises under 0.03 eV, or once they are under 0.35 eV/Å and two steps have gained under 0.03 eV.", "check_against_measurements": {"summary": "This method failed its comparison with measurements on such contacts. Against 47 published barriers of cleanly laid contacts on III–V crystals, nearly all pure metals and two on an antimony-covered face, it was 0.30 eV off (root mean square), and 0.19 eV too low on average. The difference between two contacts on one crystal was 0.22 eV off, which is worse than the 0.17 eV of predicting none, though the difference between two semiconductors under one metal did beat that. These compounds, the ordered alloys and interface energies are unchecked. So these values are this method's, and aren't known to be a real contact's.", "properties": {}}, "notes": ["every interface is clean and at 0 K; the search lets the outer 3 to 4 Å of each crystal mix, which for a reactive metal can take up most or all of the contact, as that may be only 11 Å thick", "the search is short and can miss the lowest arrangement, and the barriers have no image lowering or band bending", "the k-mesh is shifted to leave out the zone's centre, so states at a band's very edge aren't sampled; a negative barrier means that the Fermi level lies in the band, and its size is rough", "VASP supplied the band edges' small steps from the k-mesh to the true extrema, and the spin–orbit shift"], "caution": "Some of these results are doubtful; see the notes after them.", "electron_barrier_eV": 0.37, "hole_barrier_eV": 0.17, "hse06_band_gap_eV": 0.54, "interface_energy_J_per_m2": 0.7, "interface_energy_with_no_reservoir_J_per_m2": 1.47, "values_are": "means over the cells", "cells_without_a_result": 0, "barrier_standard_error_eV": 0.07, "barrier_standard_error_is": "from the 0.14 eV by which such a contact's cells usually scatter", "chemical_potentials_against_the_elements_eV": {"Ga": -0.23, "Sb": -0.23, "V": -0.62, "Pt": -0.62}, "cells": [{"contact_face": "(001)", "contact_strains_percent": [2.1, 2.1], "area_angstrom2": 37.6, "formula": "Ga21Pt21Sb16V15", "electron_barrier_eV": 0.3, "hole_barrier_eV": 0.24, "interface_energy_J_per_m2": 0.44, "rough_electron_barriers_at_the_semiconductors_upper_and_lower_faces_from_the_field_in_its_middle_eV": [0.22, 0.37], "k_mesh": [4, 4, 1], "largest_force_eV_per_angstrom": 0.08, "relaxation_settled": true, "thickest_mixed_layer_angstrom": 0.4, "contact_atoms": 36, "contact_atoms_over_3.6_angstrom_from_the_semiconductors": 25, "structure_from_the_learned_potential": {"lattice_angstrom": [[4.336, 4.336, 0.0], [-4.336, 4.336, 0.0], [2.888, -0.722, 40.48]], "species": ["V", "V", "V", "V", "V", "Pt", "Pt", "Pt", "Pt", "Pt", "Ga", "Ga", "Ga", "Ga", "Sb", "Sb", "Ga", "Ga", "Sb", "Sb", "Ga", "Ga", "Sb", "Sb", "Ga", "Ga", "Sb", "Sb", "Ga", "Ga", "Sb", "Sb", "Ga", "Ga", "Sb", "Sb", "Ga", "Ga", "Sb", "Sb", "Ga", "Ga", "Sb", "Sb", "Pt", "Ga", "Ga", "Ga", "Pt", "Pt", "Pt", "Pt", "Pt", "V", "V", "V", "V", "V", "Pt", "Pt", "Pt", "Pt", "Pt", "V", "V", "V", "V", "V", "Pt", "Pt", "Pt", "Pt", "Pt"], "cartesian_positions_angstrom": [[0.528, 6.791, -15.875], [-1.118, 1.666, -15.853], [-0.289, 4.22, -15.839], [2.262, 3.321, -15.823], [-2.884, 5.163, -15.817], [4.04, 4.227, -14.06], [-2.051, 3.363, -14.062], [1.449, 5.108, -14.037], [-1.169, 5.987, -13.893], [0.578, 2.478, -13.741], [-0.324, 4.266, -12.214], [-1.184, 1.386, -12.189], [0.602, 7.142, -12.138], [2.001, 2.155, -11.634], [-2.291, 4.248, -10.088], [2.242, 4.331, -10.026], [-0.05, 4.361, -8.532], [4.317, 4.325, -8.365], [0.008, 2.206, -6.924], [-0.005, 6.474, -6.897], [-2.168, 2.168, -5.366], [2.168, 2.168, -5.366], [-2.168, 4.336, -3.833], [2.168, 4.336, -3.833], [0.0, 0.0, -2.3], [0.0, 4.336, -2.3], [0.0, 2.168, -0.766], [0.0, 6.504, -0.766], [-2.168, 2.168, 0.766], [2.168, 2.168, 0.766], [-2.168, 4.336, 2.3], [2.168, 4.336, 2.3], [0.0, 0.0, 3.833], [0.0, 4.336, 3.833], [0.0, 2.168, 5.366], [0.0, 6.504, 5.366], [-2.166, 2.167, 6.893], [2.166, 2.164, 6.906], [2.045, 4.345, 8.445], [-2.05, 4.322, 8.451], [-0.007, 8.641, 9.676], [0.001, 4.348, 10.218], [0.094, 1.878, 11.552], [-0.06, 6.804, 11.622], [-0.039, 4.33, 12.792], [-2.114, 2.237, 12.993], [2.5, 3.638, 13.344], [-2.527, 5.127, 13.358], [1.715, 5.261, 15.13], [0.84, 2.646, 15.156], [-1.734, 3.508, 15.16], [-0.863, 6.117, 15.163], [-0.011, 0.042, 15.19], [2.561, 3.487, 16.989], [-0.911, 1.764, 16.99], [-2.593, 5.28, 16.991], [0.89, 6.988, 16.991], [-0.002, 4.38, 17.006], [-0.875, 6.115, 18.901], [-1.744, 3.514, 18.91], [1.725, 5.248, 18.912], [0.856, 2.645, 18.903], [-0.01, 0.044, 18.89], [-2.621, 5.246, 20.815], [0.858, 6.989, 20.812], [-0.019, 4.371, 20.817], [-0.872, 1.774, 20.817], [2.59, 3.511, 20.814], [-0.878, 6.115, 22.715], [-1.746, 3.513, 22.74], [1.721, 5.246, 22.718], [0.854, 2.648, 22.741], [-0.009, 0.043, 22.736]]}, "structure_relaxed_in_r2scan": {"lattice_angstrom": [[4.336, 4.336, 0.0], [-4.336, 4.336, 0.0], [2.873, -0.72, 40.445]], "species": ["V", "V", "V", "V", "V", "Pt", "Pt", "Pt", "Pt", "Pt", "Ga", "Ga", "Ga", "Ga", "Sb", "Sb", "Ga", "Ga", "Sb", "Sb", "Ga", "Ga", "Sb", "Sb", "Ga", "Ga", "Sb", "Sb", "Ga", "Ga", "Sb", "Sb", "Ga", "Ga", "Sb", "Sb", "Ga", "Ga", "Sb", "Sb", "Ga", "Ga", "Sb", "Sb", "Pt", "Ga", "Ga", "Ga", "Pt", "Pt", "Pt", "Pt", "Pt", "V", "V", "V", "V", "V", "Pt", "Pt", "Pt", "Pt", "Pt", "V", "V", "V", "V", "V", "Pt", "Pt", "Pt", "Pt", "Pt"], "cartesian_positions_angstrom": [[0.549, 6.828, -15.85], [-1.118, 1.626, -15.833], [-0.269, 4.238, -15.82], [2.306, 3.36, -15.788], [-2.874, 5.138, -15.789], [4.061, 4.232, -14.013], [-2.014, 3.358, -14.084], [1.458, 5.116, -14.034], [-1.169, 5.976, -13.894], [0.601, 2.491, -13.812], [-0.317, 4.246, -12.212], [-1.177, 1.379, -12.162], [0.661, 7.106, -12.16], [1.973, 2.144, -11.625], [-2.328, 4.266, -10.058], [2.226, 4.311, -10.008], [-0.062, 4.358, -8.516], [4.293, 4.32, -8.34], [-0.004, 2.202, -6.911], [-0.003, 6.471, -6.885], [-2.168, 2.168, -5.366], [2.168, 2.168, -5.366], [-2.168, 4.336, -3.833], [2.168, 4.336, -3.833], [0.0, 0.0, -2.3], [0.0, 4.336, -2.3], [0.0, 2.168, -0.766], [0.0, 6.504, -0.766], [-2.168, 2.168, 0.766], [2.168, 2.168, 0.766], [-2.168, 4.336, 2.3], [2.168, 4.336, 2.3], [0.0, 0.0, 3.833], [0.0, 4.336, 3.833], [0.0, 2.168, 5.366], [0.0, 6.504, 5.366], [-2.165, 2.168, 6.886], [2.165, 2.162, 6.9], [2.048, 4.345, 8.428], [-2.066, 4.32, 8.441], [-0.018, 8.639, 9.677], [-0.001, 4.348, 10.207], [0.108, 1.932, 11.491], [-0.045, 6.742, 11.582], [-0.075, 4.335, 12.928], [-2.095, 2.242, 12.965], [2.551, 3.628, 13.361], [-2.578, 5.147, 13.364], [1.71, 5.262, 15.144], [0.851, 2.65, 15.145], [-1.73, 3.506, 15.177], [-0.87, 6.114, 15.146], [-0.008, 0.046, 15.166], [2.57, 3.474, 16.974], [-0.92, 1.778, 16.971], [-2.593, 5.293, 16.975], [0.895, 6.98, 16.972], [-0.008, 4.384, 17.005], [-0.877, 6.117, 18.884], [-1.743, 3.514, 18.908], [1.724, 5.249, 18.9], [0.856, 2.648, 18.883], [-0.008, 0.047, 18.858], [-2.614, 5.257, 20.806], [0.854, 6.985, 20.804], [-0.01, 4.383, 20.813], [-0.875, 1.772, 20.804], [2.591, 3.512, 20.805], [-0.879, 6.118, 22.732], [-1.743, 3.516, 22.711], [1.725, 5.249, 22.727], [0.857, 2.651, 22.717], [-0.01, 0.043, 22.715]]}}, {"contact_face": "(001)", "contact_strains_percent": [0.2, 0.2], "area_angstrom2": 94.0, "formula": "Ga40Pt53Sb34V39", "electron_barrier_eV": 0.48, "hole_barrier_eV": 0.06, "interface_energy_J_per_m2": 0.69, "k_mesh": [4, 4, 1], "largest_force_eV_per_angstrom": 0.11, "relaxation_settled": true, "thickest_mixed_layer_angstrom": 2.2, "contact_atoms": 92, "contact_atoms_over_3.6_angstrom_from_the_semiconductors": 60, "structure_from_the_learned_potential": {"lattice_angstrom": [[4.336, 8.672, 0.0], [-8.672, 4.336, 0.0], [4.264, -1.779, 36.064]], "species": ["V", "V", "V", "V", "V", "V", "V", "V", "V", "V", "V", "V", "V", "Pt", "Pt", "Pt", "Pt", "Pt", "Pt", "Pt", "Pt", "Pt", "Pt", "Pt", "Ga", "Pt", "Ga", "Ga", "Ga", "Sb", "Sb", "Pt", "Sb", "Sb", "Ga", "Ga", "Ga", "Ga", "Ga", "Sb", "Sb", "Sb", "Sb", "Sb", "Ga", "Ga", "Ga", "Ga", "Ga", "Sb", "Sb", "Sb", "Sb", "Sb", "Ga", "Ga", "Ga", "Ga", "Ga", "Sb", "Sb", "Sb", "Sb", "Sb", "Ga", "Ga", "Ga", "Ga", "Ga", "Sb", "Sb", "Sb", "Sb", "Sb", "Ga", "Ga", "Ga", "Ga", "Ga", "Sb", "Sb", "Sb", "Sb", "Sb", "Ga", "Ga", "Ga", "Ga", "Ga", "Sb", "Sb", "Sb", "Sb", "Sb", "Ga", "Ga", "Pt", "Ga", "Ga", "Ga", "Ga", "Pt", "Pt", "Pt", "Pt", "Pt", "Pt", "Pt", "Pt", "Pt", "Pt", "Pt", "Pt", "Pt", "V", "V", "V", "V", "V", "V", "V", "V", "V", "V", "V", "V", "V", "Pt", "Pt", "Pt", "Pt", "Pt", "Pt", "Pt", "Pt", "Pt", "Pt", "Pt", "Pt", "Pt", "V", "V", "V", "V", "V", "V", "V", "V", "V", "V", "V", "V", "V", "Pt", "Pt", "Pt", "Pt", "Pt", "Pt", "Pt", "Pt", "Pt", "Pt", "Pt", "Pt", "Pt"], "cartesian_positions_angstrom": [[-2.606, 10.467, -14.367], [-1.975, 5.05, -14.379], [-5.012, 7.39, -14.356], [-4.629, 4.751, -14.36], [-1.656, 2.442, -14.357], [-2.281, 7.736, -14.344], [0.021, 10.78, -14.346], [1.047, 2.799, -14.338], [-7.284, 4.395, -14.336], [-5.352, 10.081, -14.312], [2.979, 8.397, -14.311], [0.412, 8.041, -14.302], [0.694, 5.415, -14.3], [-3.798, 8.91, -12.554], [-0.143, 1.255, -12.559], [-1.14, 9.273, -12.507], [-4.133, 11.583, -12.496], [-3.445, 6.185, -12.502], [-0.566, 3.9, -12.474], [-6.156, 5.914, -12.461], [-0.815, 6.577, -12.454], [-6.505, 8.577, -12.43], [1.53, 9.675, -12.412], [-5.712, 3.286, -12.368], [-3.153, 3.557, -12.339], [1.873, 6.904, -12.189], [-4.918, 7.334, -10.673], [0.291, 8.197, -10.665], [3.117, 8.586, -10.638], [-2.673, 10.441, -10.497], [-2.039, 5.043, -10.087], [-2.373, 7.772, -10.091], [-6.218, 4.781, -9.988], [2.17, 5.177, -9.93], [-8.586, 4.383, -8.562], [0.054, 4.408, -8.487], [-4.12, 4.355, -8.433], [-4.114, 8.595, -8.429], [-0.56, 8.499, -8.387], [-0.018, 10.77, -7.0], [-4.337, 6.479, -6.832], [-4.3, 10.867, -6.956], [0.002, 2.192, -6.981], [-0.011, 6.475, -6.821], [2.168, 6.504, -5.366], [-2.168, 2.168, -5.366], [-2.168, 6.504, -5.366], [-2.168, 10.84, -5.366], [-6.504, 6.504, -5.366], [2.168, 8.672, -3.833], [-2.168, 4.336, -3.833], [-2.168, 8.672, -3.833], [-6.504, 4.336, -3.833], [-6.504, 8.672, -3.833], [-4.336, 8.672, -2.3], [0.0, 0.0, -2.3], [0.0, 4.336, -2.3], [0.0, 8.672, -2.3], [-4.336, 4.336, -2.3], [-4.336, 10.84, -0.766], [0.0, 2.168, -0.766], [0.0, 6.504, -0.766], [0.0, 10.84, -0.766], [-4.336, 6.504, -0.766], [-2.168, 6.504, 0.766], [-2.168, 10.84, 0.766], [-6.504, 6.504, 0.766], [2.168, 6.504, 0.766], [-2.168, 2.168, 0.766], [-2.168, 8.672, 2.3], [-6.504, 4.336, 2.3], [-6.504, 8.672, 2.3], [2.168, 8.672, 2.3], [-2.168, 4.336, 2.3], [0.0, 4.336, 3.833], [0.0, 8.672, 3.833], [-4.336, 4.336, 3.833], [-4.336, 8.672, 3.833], [0.0, 0.0, 3.833], [0.0, 6.504, 5.366], [0.0, 10.84, 5.366], [-4.336, 6.504, 5.366], [-4.336, 10.84, 5.366], [0.0, 2.168, 5.366], [-6.492, 6.591, 6.913], [2.177, 6.431, 6.974], [-2.17, 2.134, 6.913], [-2.166, 6.493, 6.836], [-2.186, 10.857, 6.897], [-2.14, 8.634, 8.402], [2.337, 8.666, 8.473], [-6.662, 4.365, 8.476], [-2.222, 4.408, 8.466], [-6.506, 8.614, 8.652], [0.118, 8.502, 9.894], [-4.412, 5.06, 9.937], [-0.013, 0.425, 10.053], [0.064, 2.897, 10.095], [-4.142, 8.096, 10.126], [-0.653, 5.668, 10.309], [-1.362, 11.048, 10.371], [-4.851, 6.479, 11.989], [0.474, 7.157, 12.011], [0.134, 9.821, 12.05], [-2.572, 9.475, 12.078], [0.811, 4.466, 12.089], [3.138, 7.488, 12.099], [-1.88, 4.131, 12.111], [-2.21, 6.819, 12.113], [-2.888, 12.162, 12.11], [-1.533, 1.469, 12.111], [-4.518, 3.815, 12.143], [-7.517, 6.127, 12.168], [-5.225, 9.157, 12.159], [-4.06, 10.675, 13.928], [1.619, 8.636, 13.935], [-1.024, 8.314, 13.936], [-0.371, 2.96, 13.944], [-0.702, 5.656, 13.945], [-6.022, 4.976, 13.958], [-3.376, 5.341, 13.962], [-3.739, 7.974, 13.967], [-0.069, 0.304, 13.974], [1.926, 6.008, 13.972], [-6.335, 7.632, 13.976], [-1.367, 10.958, 13.982], [-3.062, 2.619, 13.989], [3.125, 7.478, 15.897], [-1.543, 1.474, 15.902], [-2.543, 9.478, 15.881], [-2.876, 12.144, 15.89], [-7.545, 6.142, 15.892], [0.792, 4.477, 15.881], [0.456, 7.146, 15.904], [0.125, 9.809, 15.905], [-4.544, 3.808, 15.9], [-4.875, 6.476, 15.912], [-5.21, 9.149, 15.895], [-1.874, 4.144, 15.884], [-2.207, 6.812, 15.885], [-0.042, 0.289, 17.835], [-0.379, 2.982, 17.826], [-1.38, 10.977, 17.847], [-6.045, 4.957, 17.839], [-6.379, 7.657, 17.832], [1.958, 5.975, 17.844], [1.623, 8.634, 17.848], [-3.054, 2.64, 17.841], [-3.375, 5.298, 17.839], [-3.712, 7.986, 17.837], [-4.044, 10.644, 17.839], [-0.71, 5.643, 17.836], [-1.049, 8.314, 17.844], [3.132, 7.475, 19.807], [-1.543, 1.473, 19.764], [-2.545, 9.473, 19.795], [-2.878, 12.14, 19.796], [-7.547, 6.14, 19.742], [0.792, 4.476, 19.778], [0.457, 7.144, 19.803], [0.12, 9.811, 19.802], [-4.548, 3.807, 19.816], [-4.876, 6.476, 19.765], [-5.211, 9.141, 19.801], [-1.876, 4.137, 19.782], [-2.212, 6.809, 19.776]]}, "structure_relaxed_in_r2scan": {"lattice_angstrom": [[4.336, 8.672, 0.0], [-8.672, 4.336, 0.0], [4.274, -1.783, 36.005]], "species": ["V", "V", "V", "V", "V", "V", "V", "V", "V", "V", "V", "V", "V", "Pt", "Pt", "Pt", "Pt", "Pt", "Pt", "Pt", "Pt", "Pt", "Pt", "Pt", "Ga", "Pt", "Ga", "Ga", "Ga", "Sb", "Sb", "Pt", "Sb", "Sb", "Ga", "Ga", "Ga", "Ga", "Ga", "Sb", "Sb", "Sb", "Sb", "Sb", "Ga", "Ga", "Ga", "Ga", "Ga", "Sb", "Sb", "Sb", "Sb", "Sb", "Ga", "Ga", "Ga", "Ga", "Ga", "Sb", "Sb", "Sb", "Sb", "Sb", "Ga", "Ga", "Ga", "Ga", "Ga", "Sb", "Sb", "Sb", "Sb", "Sb", "Ga", "Ga", "Ga", "Ga", "Ga", "Sb", "Sb", "Sb", "Sb", "Sb", "Ga", "Ga", "Ga", "Ga", "Ga", "Sb", "Sb", "Sb", "Sb", "Sb", "Ga", "Ga", "Pt", "Ga", "Ga", "Ga", "Ga", "Pt", "Pt", "Pt", "Pt", "Pt", "Pt", "Pt", "Pt", "Pt", "Pt", "Pt", "Pt", "Pt", "V", "V", "V", "V", "V", "V", "V", "V", "V", "V", "V", "V", "V", "Pt", "Pt", "Pt", "Pt", "Pt", "Pt", "Pt", "Pt", "Pt", "Pt", "Pt", "Pt", "Pt", "V", "V", "V", "V", "V", "V", "V", "V", "V", "V", "V", "V", "V", "Pt", "Pt", "Pt", "Pt", "Pt", "Pt", "Pt", "Pt", "Pt", "Pt", "Pt", "Pt", "Pt"], "cartesian_positions_angstrom": [[-2.615, 10.489, -14.372], [-1.981, 5.06, -14.365], [-5.008, 7.395, -14.326], [-4.629, 4.761, -14.326], [-1.665, 2.441, -14.329], [-2.282, 7.744, -14.323], [0.015, 10.803, -14.303], [1.055, 2.814, -14.313], [-7.285, 4.395, -14.301], [-5.331, 10.098, -14.292], [2.997, 8.412, -14.293], [0.393, 8.064, -14.282], [0.673, 5.438, -14.287], [-3.79, 8.918, -12.576], [-0.154, 1.282, -12.529], [-1.146, 9.293, -12.52], [-4.131, 11.602, -12.492], [-3.451, 6.191, -12.505], [-0.563, 3.923, -12.498], [-6.166, 5.933, -12.461], [-0.827, 6.587, -12.461], [-6.507, 8.597, -12.468], [1.529, 9.662, -12.437], [-5.742, 3.313, -12.4], [-3.152, 3.56, -12.282], [1.872, 6.906, -12.281], [-4.884, 7.377, -10.714], [0.284, 8.214, -10.69], [3.088, 8.579, -10.641], [-2.681, 10.446, -10.501], [-2.027, 5.008, -10.085], [-2.37, 7.763, -10.075], [-6.224, 4.75, -9.988], [2.184, 5.144, -9.912], [-8.601, 4.386, -8.57], [0.053, 4.385, -8.487], [-4.108, 4.352, -8.451], [-4.058, 8.572, -8.366], [-0.578, 8.493, -8.383], [-0.021, 10.771, -7.008], [-4.341, 6.449, -6.82], [-4.296, 10.856, -6.955], [0.006, 2.184, -6.966], [-0.009, 6.466, -6.829], [2.168, 6.504, -5.366], [-2.168, 2.168, -5.366], [-2.168, 6.504, -5.366], [-2.168, 10.84, -5.366], [-6.504, 6.504, -5.366], [2.168, 8.672, -3.833], [-2.168, 4.336, -3.833], [-2.168, 8.672, -3.833], [-6.504, 4.336, -3.833], [-6.504, 8.672, -3.833], [-4.336, 8.672, -2.3], [0.0, 0.0, -2.3], [0.0, 4.336, -2.3], [0.0, 8.672, -2.3], [-4.336, 4.336, -2.3], [-4.336, 10.84, -0.766], [0.0, 2.168, -0.766], [0.0, 6.504, -0.766], [0.0, 10.84, -0.766], [-4.336, 6.504, -0.766], [-2.168, 6.504, 0.766], [-2.168, 10.84, 0.766], [-6.504, 6.504, 0.766], [2.168, 6.504, 0.766], [-2.168, 2.168, 0.766], [-2.168, 8.672, 2.3], [-6.504, 4.336, 2.3], [-6.504, 8.672, 2.3], [2.168, 8.672, 2.3], [-2.168, 4.336, 2.3], [0.0, 4.336, 3.833], [0.0, 8.672, 3.833], [-4.336, 4.336, 3.833], [-4.336, 8.672, 3.833], [0.0, 0.0, 3.833], [0.0, 6.504, 5.366], [0.0, 10.84, 5.366], [-4.336, 6.504, 5.366], [-4.336, 10.84, 5.366], [0.0, 2.168, 5.366], [-6.514, 6.589, 6.944], [2.183, 6.429, 6.977], [-2.169, 2.112, 6.917], [-2.16, 6.469, 6.845], [-2.194, 10.849, 6.904], [-2.166, 8.612, 8.414], [2.314, 8.637, 8.474], [-6.65, 4.355, 8.467], [-2.203, 4.363, 8.505], [-6.558, 8.655, 8.719], [0.091, 8.525, 9.907], [-4.422, 5.009, 9.93], [-0.012, 0.397, 10.052], [-0.164, 2.867, 10.147], [-4.196, 8.053, 10.089], [-0.581, 5.756, 10.289], [-1.293, 11.061, 10.399], [-4.846, 6.476, 12.008], [0.503, 7.167, 12.092], [0.137, 9.817, 12.115], [-2.563, 9.476, 12.057], [0.829, 4.476, 12.056], [3.162, 7.488, 12.118], [-1.856, 4.132, 12.02], [-2.186, 6.822, 12.103], [-2.876, 12.157, 12.08], [-1.526, 1.468, 12.12], [-4.5, 3.822, 12.18], [-7.524, 6.132, 12.153], [-5.209, 9.167, 12.133], [-4.027, 10.66, 13.898], [1.655, 8.654, 13.929], [-1.025, 8.311, 13.915], [-0.351, 2.986, 13.902], [-0.702, 5.626, 13.906], [-6.028, 4.986, 13.925], [-3.353, 5.353, 13.921], [-3.732, 7.976, 13.929], [-0.049, 0.317, 13.972], [1.958, 6.019, 13.944], [-6.322, 7.606, 13.937], [-1.389, 10.982, 13.958], [-3.035, 2.631, 13.959], [3.137, 7.482, 15.878], [-1.531, 1.482, 15.875], [-2.535, 9.482, 15.866], [-2.868, 12.149, 15.875], [-7.536, 6.148, 15.879], [0.802, 4.482, 15.853], [0.465, 7.148, 15.871], [0.133, 9.817, 15.878], [-4.536, 3.814, 15.888], [-4.864, 6.481, 15.881], [-5.202, 9.15, 15.873], [-1.867, 4.152, 15.853], [-2.197, 6.817, 15.864], [-0.035, 0.303, 17.803], [-0.371, 2.996, 17.792], [-1.374, 10.984, 17.816], [-6.034, 4.969, 17.812], [-6.366, 7.656, 17.806], [1.968, 5.981, 17.819], [1.632, 8.643, 17.812], [-3.04, 2.65, 17.814], [-3.363, 5.314, 17.81], [-3.699, 7.981, 17.808], [-4.03, 10.642, 17.806], [-0.7, 5.647, 17.806], [-1.037, 8.317, 17.816], [3.139, 7.479, 19.751], [-1.534, 1.48, 19.732], [-2.537, 9.482, 19.77], [-2.873, 12.147, 19.763], [-7.538, 6.146, 19.72], [0.802, 4.48, 19.738], [0.468, 7.148, 19.75], [0.128, 9.82, 19.756], [-4.542, 3.812, 19.766], [-4.865, 6.48, 19.744], [-5.199, 9.147, 19.752], [-1.872, 4.145, 19.742], [-2.199, 6.817, 19.752]]}}, {"contact_face": "(001)", "contact_strains_percent": [0.2, 0.2], "area_angstrom2": 94.0, "formula": "Ga45Pt50Sb41V39", "electron_barrier_eV": 0.45, "hole_barrier_eV": 0.08, "interface_energy_J_per_m2": 0.71, "k_mesh": [4, 4, 1], "largest_force_eV_per_angstrom": 0.058, "relaxation_settled": true, "thickest_mixed_layer_angstrom": 0.2, "contact_atoms": 89, "contact_atoms_over_3.6_angstrom_from_the_semiconductors": 56, "structure_from_the_learned_potential": {"lattice_angstrom": [[4.336, 8.672, 0.0], [-8.672, 4.336, 0.0], [1.754, -0.105, 39.163]], "species": ["V", "V", "V", "V", "V", "V", "V", "V", "V", "V", "V", "V", "V", "Pt", "Pt", "Pt", "Pt", "Ga", "Pt", "Pt", "Pt", "Ga", "Pt", "Pt", "Pt", "Pt", "Ga", "Ga", "Sb", "Sb", "Sb", "Sb", "Sb", "Ga", "Ga", "Ga", "Ga", "Ga", "Sb", "Sb", "Sb", "Sb", "Sb", "Ga", "Ga", "Ga", "Ga", "Ga", "Sb", "Sb", "Sb", "Sb", "Sb", "Ga", "Ga", "Ga", "Ga", "Ga", "Sb", "Sb", "Sb", "Sb", "Sb", "Ga", "Ga", "Ga", "Ga", "Ga", "Sb", "Sb", "Sb", "Sb", "Sb", "Ga", "Ga", "Ga", "Ga", "Ga", "Sb", "Sb", "Sb", "Sb", "Sb", "Ga", "Ga", "Ga", "Ga", "Ga", "Sb", "Sb", "Sb", "Sb", "Sb", "Ga", "Ga", "Ga", "Ga", "Ga", "Sb", "Sb", "Sb", "Sb", "Sb", "Ga", "Ga", "Ga", "Ga", "Sb", "Ga", "Ga", "Pt", "Pt", "Pt", "Pt", "Pt", "Pt", "Pt", "Pt", "Pt", "Pt", "Pt", "Pt", "Pt", "V", "V", "V", "V", "V", "V", "V", "V", "V", "V", "V", "V", "V", "Pt", "Pt", "Pt", "Pt", "Pt", "Pt", "Pt", "Pt", "Pt", "Pt", "Pt", "Pt", "Pt", "V", "V", "V", "V", "V", "V", "V", "V", "V", "V", "V", "V", "V", "Pt", "Pt", "Pt", "Pt", "Pt", "Pt", "Pt", "Pt", "Pt", "Pt", "Pt", "Pt", "Pt"], "cartesian_positions_angstrom": [[2.759, 5.769, -14.339], [-3.214, 5.44, -14.321], [-6.922, 6.448, -14.31], [-1.932, 3.096, -14.314], [-4.56, 7.752, -14.319], [-3.555, 11.417, -14.313], [-5.597, 4.037, -14.304], [-2.236, 9.125, -14.296], [0.074, 10.429, -14.28], [-0.598, 0.775, -14.262], [0.426, 4.43, -14.263], [1.421, 8.119, -14.259], [-0.923, 6.748, -14.256], [-7.419, 4.598, -12.455], [3.295, 7.538, -12.444], [-0.418, 8.598, -12.454], [-5.015, 5.839, -12.447], [-4.084, 9.624, -12.429], [0.928, 6.247, -12.419], [-6.288, 8.306, -12.403], [-0.068, 2.618, -12.402], [-3.828, 3.521, -12.403], [-1.502, 4.899, -12.382], [-2.446, 1.304, -12.314], [-2.782, 7.349, -12.324], [-1.805, 10.914, -12.17], [-6.89, 6.539, -10.675], [-3.235, 5.654, -10.526], [-1.724, 3.172, -10.255], [-2.134, 8.914, -10.182], [2.155, 8.358, -10.111], [-6.557, 3.936, -9.931], [2.121, 4.953, -9.918], [-4.254, 4.406, -8.554], [-0.003, 8.641, -8.517], [-4.31, 8.766, -8.5], [4.251, 8.576, -8.423], [0.027, 4.242, -8.42], [0.039, 10.862, -6.975], [-4.346, 6.553, -6.943], [-4.332, 10.819, -6.839], [0.021, 2.091, -6.881], [-0.051, 6.484, -6.927], [2.168, 6.504, -5.366], [-2.168, 2.168, -5.366], [-2.168, 6.504, -5.366], [-2.168, 10.84, -5.366], [-6.504, 6.504, -5.366], [2.168, 8.672, -3.833], [-2.168, 4.336, -3.833], [-2.168, 8.672, -3.833], [-6.504, 4.336, -3.833], [-6.504, 8.672, -3.833], [-4.336, 8.672, -2.3], [0.0, 0.0, -2.3], [0.0, 4.336, -2.3], [0.0, 8.672, -2.3], [-4.336, 4.336, -2.3], [-4.336, 10.84, -0.766], [0.0, 2.168, -0.766], [0.0, 6.504, -0.766], [0.0, 10.84, -0.766], [-4.336, 6.504, -0.766], [-2.168, 6.504, 0.766], [-2.168, 10.84, 0.766], [-6.504, 6.504, 0.766], [2.168, 6.504, 0.766], [-2.168, 2.168, 0.766], [-2.168, 8.672, 2.3], [-6.504, 4.336, 2.3], [-6.504, 8.672, 2.3], [2.168, 8.672, 2.3], [-2.168, 4.336, 2.3], [0.0, 4.336, 3.833], [0.0, 8.672, 3.833], [-4.336, 4.336, 3.833], [-4.336, 8.672, 3.833], [0.0, 0.0, 3.833], [0.0, 6.504, 5.366], [0.0, 10.84, 5.366], [-4.336, 6.504, 5.366], [-4.336, 10.84, 5.366], [0.0, 2.168, 5.366], [-6.492, 6.498, 6.904], [2.156, 6.506, 6.903], [-2.172, 2.142, 6.904], [-2.168, 6.502, 6.915], [-2.164, 10.863, 6.904], [-6.505, 8.67, 8.436], [-2.238, 8.692, 8.436], [-2.099, 4.311, 8.438], [2.108, 8.654, 8.457], [-6.443, 4.349, 8.459], [-4.336, 13.004, 9.895], [-0.122, 8.688, 10.002], [-4.213, 4.314, 10.008], [-4.391, 8.745, 10.02], [0.055, 4.256, 10.023], [0.019, 6.476, 11.517], [-4.371, 6.527, 11.516], [-4.258, 10.981, 11.569], [-0.078, 2.016, 11.57], [-4.334, 2.162, 11.603], [2.199, 7.322, 13.026], [-6.54, 5.658, 13.031], [-2.066, 11.285, 13.3], [-2.263, 1.714, 13.304], [-6.495, 8.66, 13.339], [-2.889, 7.714, 13.457], [-1.427, 5.271, 13.467], [1.378, 8.513, 15.107], [-5.69, 4.479, 15.115], [-2.32, 9.503, 15.149], [-4.326, 2.16, 15.152], [-1.993, 3.486, 15.158], [-3.338, 5.813, 15.236], [-0.975, 7.179, 15.235], [-0.63, 1.164, 15.284], [-3.685, 11.826, 15.284], [2.675, 6.164, 15.29], [-4.66, 8.168, 15.292], [-6.99, 6.825, 15.294], [0.344, 4.821, 15.296], [-0.456, 9.034, 17.063], [-3.862, 3.953, 17.065], [-1.804, 11.318, 17.076], [-2.516, 1.664, 17.076], [0.85, 6.697, 17.095], [-5.165, 6.292, 17.096], [-4.135, 9.99, 17.103], [-0.183, 2.995, 17.106], [3.149, 8.026, 17.112], [-7.467, 4.96, 17.114], [-2.797, 7.643, 17.121], [-1.521, 5.344, 17.121], [-6.492, 8.661, 17.16], [1.345, 8.498, 19.039], [-4.324, 2.157, 19.032], [-2.319, 9.496, 19.03], [-3.657, 11.829, 19.031], [-0.656, 1.158, 19.031], [-1.993, 3.491, 19.03], [-3.326, 5.822, 19.031], [-5.657, 4.488, 19.04], [-6.993, 6.824, 19.046], [0.343, 4.828, 19.04], [-0.986, 7.164, 19.031], [-4.655, 8.159, 19.042], [2.681, 6.163, 19.044], [-2.488, 1.647, 20.982], [-3.83, 3.99, 20.978], [-1.831, 11.332, 20.979], [-7.502, 4.989, 20.985], [-0.16, 2.989, 20.978], [-1.496, 5.325, 20.979], [-2.823, 7.65, 20.979], [-5.162, 6.318, 20.982], [-6.495, 8.661, 20.986], [0.847, 6.663, 20.983], [-0.487, 8.992, 20.973], [-4.161, 9.999, 20.977], [3.179, 7.992, 20.985], [1.343, 8.496, 22.95], [-4.324, 2.153, 22.907], [-2.321, 9.492, 22.902], [-3.658, 11.834, 22.929], [-0.659, 1.154, 22.935], [-1.992, 3.489, 22.908], [-3.324, 5.827, 22.938], [-5.657, 4.487, 22.941], [-6.999, 6.825, 22.942], [0.349, 4.826, 22.923], [-0.984, 7.156, 22.927], [-4.662, 8.16, 22.916], [2.681, 6.161, 22.945]]}, "structure_relaxed_in_r2scan": {"lattice_angstrom": [[4.336, 8.672, 0.0], [-8.672, 4.336, 0.0], [1.751, -0.105, 39.101]], "species": ["V", "V", "V", "V", "V", "V", "V", "V", "V", "V", "V", "V", "V", "Pt", "Pt", "Pt", "Pt", "Ga", "Pt", "Pt", "Pt", "Ga", "Pt", "Pt", "Pt", "Pt", "Ga", "Ga", "Sb", "Sb", "Sb", "Sb", "Sb", "Ga", "Ga", "Ga", "Ga", "Ga", "Sb", "Sb", "Sb", "Sb", "Sb", "Ga", "Ga", "Ga", "Ga", "Ga", "Sb", "Sb", "Sb", "Sb", "Sb", "Ga", "Ga", "Ga", "Ga", "Ga", "Sb", "Sb", "Sb", "Sb", "Sb", "Ga", "Ga", "Ga", "Ga", "Ga", "Sb", "Sb", "Sb", "Sb", "Sb", "Ga", "Ga", "Ga", "Ga", "Ga", "Sb", "Sb", "Sb", "Sb", "Sb", "Ga", "Ga", "Ga", "Ga", "Ga", "Sb", "Sb", "Sb", "Sb", "Sb", "Ga", "Ga", "Ga", "Ga", "Ga", "Sb", "Sb", "Sb", "Sb", "Sb", "Ga", "Ga", "Ga", "Ga", "Sb", "Ga", "Ga", "Pt", "Pt", "Pt", "Pt", "Pt", "Pt", "Pt", "Pt", "Pt", "Pt", "Pt", "Pt", "Pt", "V", "V", "V", "V", "V", "V", "V", "V", "V", "V", "V", "V", "V", "Pt", "Pt", "Pt", "Pt", "Pt", "Pt", "Pt", "Pt", "Pt", "Pt", "Pt", "Pt", "Pt", "V", "V", "V", "V", "V", "V", "V", "V", "V", "V", "V", "V", "V", "Pt", "Pt", "Pt", "Pt", "Pt", "Pt", "Pt", "Pt", "Pt", "Pt", "Pt", "Pt", "Pt"], "cartesian_positions_angstrom": [[2.764, 5.786, -14.317], [-3.221, 5.442, -14.314], [-6.922, 6.431, -14.284], [-1.928, 3.09, -14.299], [-4.559, 7.752, -14.29], [-3.575, 11.431, -14.299], [-5.587, 4.063, -14.276], [-2.234, 9.133, -14.287], [0.076, 10.435, -14.276], [-0.572, 0.787, -14.252], [0.428, 4.425, -14.254], [1.425, 8.1, -14.249], [-0.924, 6.739, -14.248], [-7.403, 4.586, -12.466], [3.295, 7.554, -12.466], [-0.414, 8.597, -12.472], [-5.019, 5.865, -12.445], [-4.087, 9.617, -12.376], [0.921, 6.244, -12.449], [-6.305, 8.321, -12.423], [-0.071, 2.608, -12.427], [-3.827, 3.516, -12.359], [-1.484, 4.882, -12.433], [-2.438, 1.279, -12.377], [-2.762, 7.315, -12.386], [-1.801, 10.905, -12.207], [-6.894, 6.538, -10.692], [-3.244, 5.617, -10.562], [-1.645, 3.195, -10.25], [-2.125, 8.891, -10.202], [2.155, 8.302, -10.097], [-6.595, 3.912, -9.922], [2.112, 5.031, -9.927], [-4.29, 4.446, -8.563], [-0.015, 8.656, -8.507], [-4.31, 8.79, -8.515], [4.233, 8.579, -8.41], [0.049, 4.253, -8.401], [0.036, 10.887, -6.981], [-4.359, 6.578, -6.941], [-4.337, 10.822, -6.828], [0.026, 2.091, -6.874], [-0.043, 6.489, -6.922], [2.168, 6.504, -5.366], [-2.168, 2.168, -5.366], [-2.168, 6.504, -5.366], [-2.168, 10.84, -5.366], [-6.504, 6.504, -5.366], [2.168, 8.672, -3.833], [-2.168, 4.336, -3.833], [-2.168, 8.672, -3.833], [-6.504, 4.336, -3.833], [-6.504, 8.672, -3.833], [-4.336, 8.672, -2.3], [0.0, 0.0, -2.3], [0.0, 4.336, -2.3], [0.0, 8.672, -2.3], [-4.336, 4.336, -2.3], [-4.336, 10.84, -0.766], [0.0, 2.168, -0.766], [0.0, 6.504, -0.766], [0.0, 10.84, -0.766], [-4.336, 6.504, -0.766], [-2.168, 6.504, 0.766], [-2.168, 10.84, 0.766], [-6.504, 6.504, 0.766], [2.168, 6.504, 0.766], [-2.168, 2.168, 0.766], [-2.168, 8.672, 2.3], [-6.504, 4.336, 2.3], [-6.504, 8.672, 2.3], [2.168, 8.672, 2.3], [-2.168, 4.336, 2.3], [0.0, 4.336, 3.833], [0.0, 8.672, 3.833], [-4.336, 4.336, 3.833], [-4.336, 8.672, 3.833], [0.0, 0.0, 3.833], [0.0, 6.504, 5.366], [0.0, 10.84, 5.366], [-4.336, 6.504, 5.366], [-4.336, 10.84, 5.366], [0.0, 2.168, 5.366], [-6.486, 6.503, 6.907], [2.151, 6.501, 6.908], [-2.171, 2.142, 6.907], [-2.167, 6.502, 6.926], [-2.165, 10.863, 6.907], [-6.503, 8.669, 8.449], [-2.246, 8.701, 8.448], [-2.084, 4.302, 8.449], [2.099, 8.654, 8.461], [-6.429, 4.35, 8.461], [-4.333, 13.004, 9.874], [-0.125, 8.68, 10.011], [-4.204, 4.319, 10.01], [-4.394, 8.764, 10.055], [0.063, 4.236, 10.06], [0.024, 6.482, 11.519], [-4.35, 6.519, 11.514], [-4.256, 11.014, 11.59], [-0.068, 1.982, 11.598], [-4.331, 2.163, 11.62], [2.174, 7.314, 13.022], [-6.491, 5.674, 13.025], [-2.062, 11.26, 13.296], [-2.266, 1.728, 13.298], [-6.497, 8.663, 13.312], [-2.874, 7.728, 13.466], [-1.444, 5.258, 13.469], [1.366, 8.51, 15.139], [-5.684, 4.478, 15.142], [-2.319, 9.503, 15.191], [-4.328, 2.158, 15.139], [-2.001, 3.484, 15.193], [-3.33, 5.812, 15.23], [-0.987, 7.177, 15.229], [-0.632, 1.157, 15.251], [-3.685, 11.832, 15.254], [2.672, 6.161, 15.295], [-4.665, 8.166, 15.282], [-6.99, 6.825, 15.297], [0.346, 4.819, 15.28], [-0.452, 9.033, 17.023], [-3.865, 3.955, 17.021], [-1.822, 11.327, 17.039], [-2.499, 1.659, 17.04], [0.842, 6.682, 17.053], [-5.16, 6.303, 17.054], [-4.151, 9.995, 17.065], [-0.168, 2.992, 17.065], [3.142, 8.025, 17.067], [-7.459, 4.967, 17.073], [-2.808, 7.637, 17.083], [-1.506, 5.352, 17.082], [-6.498, 8.661, 17.141], [1.343, 8.5, 19.016], [-4.328, 2.157, 18.988], [-2.323, 9.495, 19.007], [-3.659, 11.829, 18.994], [-0.659, 1.159, 18.996], [-1.997, 3.492, 19.004], [-3.326, 5.822, 19.0], [-5.66, 4.488, 19.016], [-6.995, 6.823, 19.027], [0.338, 4.828, 19.017], [-0.991, 7.166, 19.0], [-4.656, 8.158, 19.018], [2.677, 6.165, 19.022], [-2.494, 1.655, 20.94], [-3.823, 3.986, 20.938], [-1.825, 11.335, 20.937], [-7.503, 4.982, 20.942], [-0.162, 2.987, 20.935], [-1.496, 5.33, 20.941], [-2.826, 7.653, 20.937], [-5.155, 6.323, 20.942], [-6.494, 8.668, 20.954], [0.844, 6.662, 20.945], [-0.485, 9.003, 20.935], [-4.162, 10.004, 20.94], [3.182, 7.999, 20.947], [1.342, 8.497, 22.883], [-4.326, 2.155, 22.881], [-2.322, 9.493, 22.857], [-3.659, 11.835, 22.874], [-0.66, 1.157, 22.886], [-1.997, 3.492, 22.862], [-3.326, 5.83, 22.876], [-5.658, 4.49, 22.874], [-6.997, 6.828, 22.878], [0.346, 4.827, 22.874], [-0.986, 7.161, 22.87], [-4.663, 8.162, 22.875], [2.676, 6.163, 22.887]]}}, {"contact_face": "(110)", "contact_strains_percent": [2.1, -0.2], "area_angstrom2": 75.2, "formula": "Ga33Pt36Sb28V30", "electron_barrier_eV": 0.25, "hole_barrier_eV": 0.28, "interface_energy_J_per_m2": 0.97, "rough_electron_barriers_at_the_semiconductors_upper_and_lower_faces_from_the_field_in_its_middle_eV": [0.32, 0.19], "k_mesh": [4, 4, 1], "largest_force_eV_per_angstrom": 0.069, "relaxation_settled": true, "thickest_mixed_layer_angstrom": 2.1, "contact_atoms": 66, "contact_atoms_over_3.6_angstrom_from_the_semiconductors": 32, "structure_from_the_learned_potential": {"lattice_angstrom": [[8.672, 0.0, 0.0], [0.0, 8.672, 0.0], [-2.792, -2.431, 34.929]], "species": ["V", "V", "V", "Pt", "Pt", "Pt", "V", "Pt", "V", "Pt", "V", "Ga", "V", "V", "Ga", "Ga", "Pt", "Pt", "Pt", "Pt", "Pt", "Ga", "Pt", "Pt", "Sb", "Sb", "Sb", "Sb", "Ga", "Ga", "Ga", "Ga", "Sb", "Sb", "Sb", "Sb", "Ga", "Ga", "Ga", "Ga", "Sb", "Sb", "Sb", "Sb", "Ga", "Ga", "Ga", "Ga", "Sb", "Sb", "Sb", "Sb", "Ga", "Ga", "Ga", "Ga", "Sb", "Sb", "Sb", "Sb", "Ga", "Ga", "Ga", "Ga", "Sb", "Sb", "Sb", "Sb", "Ga", "Ga", "Ga", "Ga", "Sb", "Sb", "Sb", "Sb", "Ga", "Pt", "Ga", "Pt", "Pt", "Ga", "Pt", "V", "Ga", "V", "Ga", "Pt", "Pt", "V", "V", "V", "Pt", "Pt", "Pt", "V", "V", "V", "V", "V", "V", "V", "Pt", "Pt", "Pt", "Pt", "Pt", "V", "V", "V", "V", "V", "Pt", "Pt", "Pt", "Pt", "Pt", "V", "V", "V", "V", "V", "Pt", "Pt", "Pt", "Pt", "Pt"], "cartesian_positions_angstrom": [[7.163, 2.291, -14.714], [3.589, 0.57, -14.703], [0.26, 7.537, -14.651], [4.537, 3.167, -14.613], [1.019, 1.45, -14.594], [2.792, 6.617, -14.564], [5.411, 5.671, -14.556], [6.225, 8.354, -14.555], [1.921, 4.017, -14.578], [8.022, 4.881, -14.519], [1.841, 8.385, -12.872], [4.431, 7.524, -12.873], [3.728, 4.849, -12.847], [0.321, 3.196, -12.82], [5.418, 1.439, -12.738], [7.498, 6.735, -12.723], [2.795, 2.233, -12.734], [6.37, 3.708, -12.637], [7.95, 0.679, -12.612], [1.204, 5.734, -12.553], [5.654, 6.053, -11.32], [1.024, 1.298, -10.871], [3.928, 0.429, -10.94], [4.231, 3.445, -10.723], [1.669, 4.008, -10.496], [6.544, 8.399, -10.38], [1.986, 7.296, -10.342], [6.757, 4.051, -10.022], [0.049, 0.087, -8.703], [4.261, 0.077, -8.534], [4.422, 4.31, -8.436], [0.094, 4.362, -8.273], [4.335, 6.536, -6.99], [4.329, 2.17, -6.882], [-0.004, 6.632, -6.939], [0.007, 2.117, -6.901], [6.504, 2.168, -5.366], [6.504, 6.504, -5.366], [2.168, 2.168, -5.366], [2.168, 6.504, -5.366], [6.504, 4.336, -3.833], [6.504, 8.672, -3.833], [2.168, 4.336, -3.833], [2.168, 8.672, -3.833], [0.0, 0.0, -2.3], [0.0, 4.336, -2.3], [4.336, 0.0, -2.3], [4.336, 4.336, -2.3], [0.0, 2.168, -0.766], [0.0, 6.504, -0.766], [4.336, 2.168, -0.766], [4.336, 6.504, -0.766], [2.168, 6.504, 0.766], [2.168, 2.168, 0.766], [6.504, 6.504, 0.766], [6.504, 2.168, 0.766], [2.168, 8.672, 2.3], [2.168, 4.336, 2.3], [6.504, 8.672, 2.3], [6.504, 4.336, 2.3], [4.336, 4.336, 3.833], [4.336, 0.0, 3.833], [0.0, 4.336, 3.833], [0.0, 0.0, 3.833], [4.336, 6.504, 5.366], [4.336, 2.168, 5.366], [0.0, 6.504, 5.366], [0.0, 2.168, 5.366], [6.506, 2.219, 6.885], [6.508, 6.526, 6.969], [2.17, 2.154, 6.971], [2.16, 6.467, 6.872], [5.867, 4.332, 8.419], [2.684, 4.369, 8.418], [6.889, 0.097, 8.475], [1.869, 8.575, 8.494], [4.395, 8.413, 9.437], [0.048, 0.007, 10.559], [0.429, 2.588, 10.765], [6.735, 3.75, 10.808], [1.728, 4.858, 10.815], [7.99, 6.033, 10.856], [5.298, 6.615, 10.963], [2.6, 7.529, 11.076], [4.236, 4.234, 11.079], [6.128, 0.76, 11.092], [3.556, 1.622, 11.076], [1.764, 0.732, 12.671], [7.042, 7.673, 12.743], [0.97, 6.835, 12.763], [7.732, 1.581, 12.767], [4.395, 8.438, 12.755], [5.232, 2.461, 12.806], [8.636, 4.213, 12.819], [3.431, 5.899, 12.842], [2.509, 3.315, 12.922], [6.088, 5.073, 13.03], [7.815, 5.924, 14.735], [2.6, 7.678, 14.638], [0.87, 2.46, 14.669], [6.084, 0.717, 14.617], [4.326, 4.179, 14.743], [5.219, 6.808, 14.685], [0.035, 8.547, 14.654], [6.956, 3.31, 14.711], [3.464, 1.581, 14.645], [1.716, 5.059, 14.702], [0.858, 6.791, 16.583], [4.332, 8.537, 16.547], [2.62, 3.322, 16.557], [7.826, 1.59, 16.578], [6.077, 5.058, 16.586], [6.946, 7.692, 16.552], [1.752, 0.726, 16.562], [0.015, 4.17, 16.594], [5.205, 2.443, 16.567], [3.466, 5.936, 16.578], [2.609, 7.644, 18.451], [6.079, 0.752, 18.453], [4.351, 4.21, 18.462], [0.871, 2.445, 18.482], [7.813, 5.93, 18.422], [0.005, 8.536, 18.436], [3.489, 1.607, 18.466], [1.755, 5.025, 18.477], [6.931, 3.322, 18.466], [5.203, 6.802, 18.444]]}, "structure_relaxed_in_r2scan": {"lattice_angstrom": [[8.672, 0.0, 0.0], [0.0, 8.672, 0.0], [-2.828, -2.426, 34.934]], "species": ["V", "V", "V", "Pt", "Pt", "Pt", "V", "Pt", "V", "Pt", "V", "Ga", "V", "V", "Ga", "Ga", "Pt", "Pt", "Pt", "Pt", "Pt", "Ga", "Pt", "Pt", "Sb", "Sb", "Sb", "Sb", "Ga", "Ga", "Ga", "Ga", "Sb", "Sb", "Sb", "Sb", "Ga", "Ga", "Ga", "Ga", "Sb", "Sb", "Sb", "Sb", "Ga", "Ga", "Ga", "Ga", "Sb", "Sb", "Sb", "Sb", "Ga", "Ga", "Ga", "Ga", "Sb", "Sb", "Sb", "Sb", "Ga", "Ga", "Ga", "Ga", "Sb", "Sb", "Sb", "Sb", "Ga", "Ga", "Ga", "Ga", "Sb", "Sb", "Sb", "Sb", "Ga", "Pt", "Ga", "Pt", "Pt", "Ga", "Pt", "V", "Ga", "V", "Ga", "Pt", "Pt", "V", "V", "V", "Pt", "Pt", "Pt", "V", "V", "V", "V", "V", "V", "V", "Pt", "Pt", "Pt", "Pt", "Pt", "V", "V", "V", "V", "V", "Pt", "Pt", "Pt", "Pt", "Pt", "V", "V", "V", "V", "V", "Pt", "Pt", "Pt", "Pt", "Pt"], "cartesian_positions_angstrom": [[7.221, 2.306, -14.677], [3.633, 0.58, -14.684], [0.306, 7.505, -14.626], [4.557, 3.183, -14.655], [1.055, 1.422, -14.602], [2.837, 6.626, -14.608], [5.42, 5.684, -14.548], [6.263, 8.34, -14.584], [1.95, 4.01, -14.581], [8.047, 4.879, -14.574], [1.873, 8.376, -12.859], [4.459, 7.528, -12.857], [3.737, 4.874, -12.845], [0.278, 3.16, -12.817], [5.456, 1.478, -12.722], [7.491, 6.676, -12.729], [2.818, 2.227, -12.763], [6.35, 3.791, -12.702], [8.006, 0.637, -12.642], [1.232, 5.7, -12.642], [5.662, 6.056, -11.278], [1.057, 1.344, -10.897], [3.971, 0.456, -10.912], [4.283, 3.469, -10.781], [1.718, 4.048, -10.52], [6.567, 8.416, -10.42], [1.928, 7.423, -10.291], [6.826, 4.035, -10.074], [0.017, 0.079, -8.667], [4.211, 0.067, -8.519], [4.427, 4.293, -8.472], [0.164, 4.385, -8.283], [4.338, 6.519, -6.995], [4.321, 2.164, -6.872], [-0.01, 6.64, -6.913], [0.007, 2.132, -6.905], [6.504, 2.168, -5.366], [6.504, 6.504, -5.366], [2.168, 2.168, -5.366], [2.168, 6.504, -5.366], [6.504, 4.336, -3.833], [6.504, 8.672, -3.833], [2.168, 4.336, -3.833], [2.168, 8.672, -3.833], [0.0, 0.0, -2.3], [0.0, 4.336, -2.3], [4.336, 0.0, -2.3], [4.336, 4.336, -2.3], [0.0, 2.168, -0.766], [0.0, 6.504, -0.766], [4.336, 2.168, -0.766], [4.336, 6.504, -0.766], [2.168, 6.504, 0.766], [2.168, 2.168, 0.766], [6.504, 6.504, 0.766], [6.504, 2.168, 0.766], [2.168, 8.672, 2.3], [2.168, 4.336, 2.3], [6.504, 8.672, 2.3], [6.504, 4.336, 2.3], [4.336, 4.336, 3.833], [4.336, 0.0, 3.833], [0.0, 4.336, 3.833], [0.0, 0.0, 3.833], [4.336, 6.504, 5.366], [4.336, 2.168, 5.366], [0.0, 6.504, 5.366], [0.0, 2.168, 5.366], [6.508, 2.206, 6.877], [6.499, 6.522, 6.992], [2.176, 2.152, 6.983], [2.163, 6.471, 6.853], [5.883, 4.294, 8.447], [2.688, 4.39, 8.426], [6.884, 0.101, 8.476], [1.857, 8.558, 8.474], [4.384, 8.446, 9.436], [0.05, 0.064, 10.592], [0.515, 2.622, 10.808], [6.759, 3.608, 10.847], [1.77, 4.903, 10.857], [7.943, 5.962, 10.894], [5.281, 6.704, 11.031], [2.584, 7.542, 11.065], [4.291, 4.295, 11.108], [6.088, 0.729, 11.104], [3.511, 1.631, 11.076], [1.767, 0.716, 12.729], [7.042, 7.688, 12.795], [0.944, 6.828, 12.781], [7.738, 1.601, 12.777], [4.381, 8.466, 12.798], [5.181, 2.455, 12.84], [8.652, 4.208, 12.851], [3.432, 5.93, 12.884], [2.509, 3.318, 12.944], [6.135, 5.092, 13.003], [7.803, 5.92, 14.702], [2.574, 7.673, 14.644], [0.887, 2.474, 14.663], [6.105, 0.726, 14.609], [4.322, 4.178, 14.732], [5.223, 6.814, 14.701], [0.03, 8.56, 14.681], [6.949, 3.312, 14.715], [3.445, 1.582, 14.682], [1.718, 5.061, 14.722], [0.88, 6.809, 16.593], [4.331, 8.537, 16.564], [2.613, 3.326, 16.559], [7.821, 1.588, 16.598], [6.059, 5.053, 16.582], [6.946, 7.681, 16.564], [1.743, 0.724, 16.583], [0.004, 4.188, 16.592], [5.205, 2.442, 16.56], [3.472, 5.939, 16.575], [2.614, 7.643, 18.46], [6.075, 0.748, 18.462], [4.359, 4.216, 18.431], [0.877, 2.455, 18.472], [7.82, 5.934, 18.441], [-0.011, 8.536, 18.438], [3.493, 1.603, 18.447], [1.757, 5.037, 18.459], [6.931, 3.318, 18.446], [5.204, 6.797, 18.441]]}}], "notes_on_the_results": {"notes": ["at electron barriers under 0.20 eV the Fermi level is inside r²SCAN's own conduction band, whose electrons may hold the barrier up", "in 2 of its 4 cells the two crystals have mixed, so the interface isn't abrupt: the barrier there is that of the mixed layer found, and not of the contact's own crystal and face, and the interface energy includes the heat of that reaction, as far as this thin cell and short search let it go", "the search could add or remove atoms at the chemical potentials given, as if from a reservoir, and the interface energy includes what that gained; had the two crystals been their only source, with pure elements left over, the same cells would give 1.47 J/m², or less if those elements reacted in turn", "the calculated gap is 0.2 to 0.4 eV narrower than the measured one"]}, "run_times": ["structure search with the learned potential PET-MAD, 4 runs (73 to 175 atoms): 512 to 1,152 s each on 16 vCPUs (AMD EPYC, Intel Xeon).", "r²SCAN relaxation in our DFT code, 3 runs (73 to 166 atoms): 58 to 535 s each on 16 vCPUs (Intel Xeon).", "r²SCAN single point in our DFT code (73 atoms): 202 s on 16 vCPUs (AMD EPYC).", "r²SCAN single point in our DFT code, 2 runs (166 to 175 atoms): 386 to 520 s each on 60 vCPUs (AMD EPYC, Intel Xeon).", "r²SCAN relaxation in our DFT code (175 atoms): 195 s on 60 vCPUs (AMD EPYC).", "r²SCAN single point in our DFT code (127 atoms): 591 s on 16 vCPUs (Intel Xeon)."]}